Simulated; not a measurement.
{"formula": "LuP5O14", "space_group": "C2/c", "property": "spin–orbit splittings at the band edges", "method": {"name": "r²SCAN with spin–orbit coupling", "program": "dft", "known_error": "In our tests on 11 semiconductors with no atom heavier than tellurium, r²SCAN's split-off energies were typically 5% under the measured ones (in Carrier and Wei, arXiv:cond-mat/0403409), while its gaps are usually too narrow, and its spin splittings have had only one test against measurement (Sakano et al., arXiv:1205.3005)."}, "notes": ["The bands, and so the gap, were made self-consistent with spin–orbit coupling, with no atom moved.", "The crystal has an inversion, which with time reversal keeps every level twofold, so no band's spins are split.", "r²SCAN puts lutetium's filled 4f level too high, so it may form the valence top here or mix into it, where a real crystal's doesn't.", "Coordinates of k are in the reciprocal axes of the conventional cell.", "The remaining notes are on the crystal's structure and ground state.", "The gap in r²SCAN is typically 20 to 30% too narrow, by our tests."], "caution": "The crystal's structure or ground state is in some doubt; see the notes after the results.", "values": {"r²SCAN_gap_without_the_coupling_eV": 6.26, "r²SCAN_gap_with_the_coupling_eV": 6.25, "valence_top_at": "zone-boundary point k = (1, 0, 0)", "conduction_bottom_at": "Γ", "valence_spin_splitting_meV": 0, "valence_spin_splitting_coefficient_α_eV_Å": 0, "conduction_spin_splitting_meV": 0, "conduction_spin_splitting_coefficient_α_eV_Å": 0}, "structure": {"cell": {"a": 12.843, "b": 12.714, "c": 12.36, "beta": 91.34}, "sites": [["Lu", "4e", 0, 0.0188, 0.25], ["Lu", "4e", 0, 0.4684, 0.25], ["P", "8f", 0.0242, 0.3506, 0.5343], ["P", "8f", 0.1446, 0.0345, 0.9991], ["P", "8f", 0.1496, 0.1684, 0.603], ["P", "8f", 0.1745, 0.2474, 0.2609], ["P", "8f", 0.1831, 0.3645, 0.8903], ["O", "8f", 0.0246, 0.401, 0.4274], ["O", "8f", 0.06, 0.4049, 0.6347], ["O", "8f", 0.0766, 0.0657, 0.0888], ["O", "8f", 0.0863, 0.2412, 0.5228], ["O", "8f", 0.0905, 0.1281, 0.6938], ["O", "8f", 0.0916, 0.3026, 0.943], ["O", "8f", 0.1098, 0.0397, 0.8854], ["O", "8f", 0.1133, 0.1531, 0.2862], ["O", "8f", 0.1245, 0.348, 0.2314], ["O", "8f", 0.1535, 0.4539, 0.8216], ["O", "8f", 0.1928, 0.0824, 0.5251], ["O", "8f", 0.244, 0.2742, 0.8346], ["O", "8f", 0.2466, 0.2366, 0.6355], ["O", "8f", 0.2499, 0.3967, 0.9932]], "relaxed_in": "r²SCAN", "starting_structure": "a measured one from the Crystallography Open Database"}, "ground_state": {"method": "r²SCAN", "program": "dft", "energy_above_hull_meV_per_atom": 0, "magnetic_order": "none"}, "notes_on_the_results": {"notes": ["Without the coupling, neither edge is a threefold level that lies clear of the other bands, so no split-off energy is given.", "The remaining notes are on the crystal's structure and ground state.", "Learned potentials relaxed some other structures of this formula and put them higher, and DFT didn't calculate them, so one may still be lower."]}, "run_times": {"this_property": ["r²SCAN+SOC single point with band energies (80 atoms, 12 k-points, with a search for the band edges over many further k-points): 93 s on 16 vCPUs (Intel Xeon)."]}}